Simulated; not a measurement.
{"formula": "AgZn8", "space_group": "I4/mmm", "property": "relaxed structure and formation energy", "method": {"name": "r²SCAN", "program": "dft", "known_error": "On alloys and other crystals with few anions or none in our tests, it missed measured formation enthalpies by 0.05 eV per atom and volumes by 1.5% on average. Its competing phases and elements may have used any of our builds. Put on one zero, their energies agreed within 0.13 meV per atom in nine of ten, but about one magnetic run in fifty ended in another state."}, "notes": ["A learned potential took the relaxation's first steps, and DFT finished it. No distortion of lower symmetry was looked for, except any that an order of spins or orbitals brings, so the crystal may be unstable against one.", "The hull is built from a list of measured and predicted phases of these elements, in the same method. Most of those were relaxed by a learned potential and then loosely by DFT, which in a few left the potential's cell as it was.", "In our tests the cohesive energies of 22 transition metals missed by 0.4 eV per atom on average, and a compound carries its elements' errors in proportion.", "The states at the Fermi level are averaged over about 0.1 eV.", "A label such as Zn1 counts that element's sites, in the structure's order.", "The formation energy is relative to fcc Ag and hcp Zn."], "values": {"formation_energy_eV_per_atom": 0.024, "energy_above_hull_meV_per_atom": 45, "cohesive_energy_eV_per_atom": 1.6, "band_gap_eV": 0.0, "states_at_fermi_level_per_eV_per_atom": 0.3, "unenhanced_sommerfeld_coefficient_mJ_per_K2_per_mol_of_atoms": 0.7, "density_g_per_cm3": 8.01, "volume_Å3_per_atom": 14.53, "magnetic_order": "none", "dimensions_of_bonding": 3, "is_polar": false, "nearest_neighbours_Å": {"Zn–Zn": 2.67, "Ag–Zn": 2.77}, "neighbours": {"Ag": "12 Zn at 2.77 Å [cuboctahedron]", "Zn1": "10 Zn at 2.67 to 2.81 Å and 2 Ag at 2.77 Å [cuboctahedron]", "Zn2": "11 Zn (1 at 2.68, 6 at 2.71 and 4 at 2.75 Å) and 1 Ag at 2.77 Å [cuboctahedron]"}, "shortest_distances_of_other_pairs_Å": {"Ag–Ag": 3.87}, "lowest_mixture_of_other_formulas": [{"formula": "AgZn5", "space_group": "P-62m", "share_of_atoms": 0.667, "formation_energy_eV_per_atom": -0.032, "structure_is_from": "OQMD"}, {"formula": "Zn", "share_of_atoms": 0.333}], "energy_above_that_mixture_meV_per_atom": 45}, "structure": {"cell": {"a": 8.22, "c": 3.869}, "sites": [["Ag", "2a", 0, 0, 0], ["Zn", "8h", 0.3292, 0.3292, 0], ["Zn", "8i", 0.3372, 0, 0]], "relaxed_in": "r²SCAN", "before_relaxation": {"source": "a calculated one from the Alexandria database", "space_group": "I4/mmm", "cell": {"a": 8.508, "c": 3.83}, "sites": [["Ag", "2a", 0, 0, 0], ["Zn", "8h", 0.3304, 0.3304, 0], ["Zn", "8i", 0.3355, 0, 0]]}}, "notes_on_the_results": {"notes": ["Another structure of this formula, one from Alexandria in space group C2/m, lies 5 meV per atom below the crystal. That structure has a formation energy of 0.019 eV per atom and 14.7 Å³ per atom, and is listed with 9 atoms in its primitive cell. On its own mesh of k-points, that structure's gap is zero in r²SCAN.", "No lower state came from starting with parallel spins."]}, "run_times": {"relaxation_and_ground_state": ["The learned potential PET-MAD, first guess at the structure, which DFT may not use (9 atoms): 15 s on 4 vCPUs (Intel Xeon).", "r²SCAN single point, 5 runs (9 atoms): from 8 s (320 k-points, spin-polarised, light settings) to 21 s (648 k-points) on 4 vCPUs, summing to 65 s.", "r²SCAN relaxation (9 atoms, 320 k-points, 8 steps): 28 s on 4 vCPUs (Intel Xeon).", "r²SCAN relaxation (9 atoms, 648 k-points, 10 steps): 11 s on 16 vCPUs (Intel Xeon).", "r²SCAN single point with band energies (9 atoms, 320 k-points, bands at 159 k-points): 21 s on 4 vCPUs (AMD EPYC).", "Together these used 12 vCPU-minutes."]}}